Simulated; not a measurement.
{"formula": "Y3ScP4", "space_group": "P2/c", "property": "relaxed structure and formation energy", "method": {"name": "r²SCAN", "program": "dft", "known_error": "On compounds other than oxides and halides in our tests, it missed measured formation enthalpies by 0.06 eV per atom and volumes by 1.6% on average. Its competing phases and elements may have used any of our builds. Put on one zero, their energies agreed within 0.13 meV per atom in nine of ten, but about one magnetic run in fifty ended in another state."}, "notes": ["A learned potential took the relaxation's first steps, and DFT finished it. No distortion of lower symmetry was looked for, except any that an order of spins or orbitals brings, so the crystal may be unstable against one.", "The hull is built from a list of measured and predicted phases of these elements, in the same method. Most of those were relaxed by a learned potential and then loosely by DFT, which in a few left the potential's cell as it was.", "In our tests the cohesive energies of 22 transition metals missed by 0.4 eV per atom on average, and a compound carries its elements' errors in proportion.", "The states at the Fermi level are averaged over about 0.1 eV.", "A label such as Y1 counts that element's sites, in the structure's order.", "Our list of phases has no other structure of this formula, so none was compared."], "values": {"formation_energy_eV_per_atom": -1.805, "energy_above_hull_meV_per_atom": 22, "cohesive_energy_eV_per_atom": 5.55, "band_gap_eV": 0.0, "states_at_fermi_level_per_eV_per_atom": 0.08, "unenhanced_sommerfeld_coefficient_mJ_per_K2_per_mol_of_atoms": 0.19, "density_g_per_cm3": 4.12, "volume_Å3_per_atom": 21.94, "magnetic_order": "none", "dimensions_of_bonding": 3, "is_polar": false, "nearest_neighbours_Å": {"Sc–P": 2.73, "Y–P": 2.79}, "neighbours": {"Y1": "6 P (2 at 2.79, 2 at 2.80 and 2 at 2.86 Å) [YP₆ octahedron]", "Y2": "6 P (2 at 2.79, 2 at 2.85 and 2 at 2.87 Å) [YP₆ octahedron]", "Y3": "6 P (2 at 2.80 and 4 at 2.81 Å) [YP₆ octahedron]", "Sc": "6 P (2 at 2.73, 2 at 2.74 and 2 at 2.75 Å) [ScP₆ octahedron]", "P1": "1 Sc at 2.75 Å and 5 Y at 2.79 to 2.87 Å", "P2": "2 Sc at 2.73 and 2.74 Å and 4 Y at 2.79 to 2.86 Å"}, "shortest_distances_of_other_pairs_Å": {"Y–Sc": 3.94, "Y–Y": 3.94, "Sc–Sc": 3.95}, "lowest_mixture_of_other_formulas": [{"formula": "YP", "space_group": "Fm-3m", "share_of_atoms": 0.75, "formation_energy_eV_per_atom": -1.872, "structure_is_from": "the Materials Project"}, {"formula": "ScP", "space_group": "Fm-3m", "share_of_atoms": 0.25, "formation_energy_eV_per_atom": -1.693, "structure_is_from": "the Materials Project"}], "energy_above_that_mixture_meV_per_atom": 22}, "structure": {"cell": {"a": 6.853, "b": 7.919, "c": 6.859, "beta": 109.47}, "sites": [["Y", "2e", 0, 0.1238, 0.25], ["Y", "2e", 0, 0.6268, 0.25], ["Y", "2f", 0.5, 0.3735, 0.25], ["Sc", "2f", 0.5, 0.8765, 0.25], ["P", "4g", 0.2543, 0.3696, 0.5054], ["P", "4g", 0.2606, 0.1193, 0.9994]], "relaxed_in": "r²SCAN", "before_relaxation": {"source": "a calculated one from the Alexandria database", "space_group": "P2/c", "cell": {"a": 6.844, "b": 7.914, "c": 6.848, "beta": 109.52}, "sites": [["Y", "2e", 0, 0.1239, 0.25], ["Y", "2e", 0, 0.6268, 0.25], ["Y", "2f", 0.5, 0.3735, 0.25], ["Sc", "2f", 0.5, 0.8764, 0.25], ["P", "4g", 0.2546, 0.3696, 0.5055], ["P", "4g", 0.2608, 0.119, 0.9996]]}}, "notes_on_the_results": {"notes": ["Through its 6 P, Y1 shares edges with 8 Y and 4 Sc, and corners with 4 Y (Y–P–Y 176 to 178°) and 2 Sc. Through its 6 P, Y2 shares edges with 10 Y and 2 Sc, and corners with 2 Y (Y–P–Y 178°) and 4 Sc. Through its 6 P, Y3 shares edges with 8 Y and 4 Sc, and corners with 6 Y (Y–P–Y 176 to 178°). Through its 6 P, Sc shares edges with 10 Y and 2 Sc, and corners with 6 Y.", "The formation energy is relative to hcp Y (ferromagnetic in r²SCAN, unlike the real metal; the moments lower that metal by about 40 meV per Y atom), hcp Sc (ferromagnetic in r²SCAN, unlike the real metal; the moments lower that metal by about 40 meV per Sc atom) and black P (measured enthalpies usually start from red P or else from white P, which lies higher).", "No lower state came from starting with parallel spins.", "It has no gap, as the valence and conduction bands overlap, by at least 0.63 eV."]}, "run_times": {"relaxation_and_ground_state": ["The learned potential PET-MAD, first guess at the structure, which DFT may not use (16 atoms): 13 s on 4 vCPUs (Intel Xeon).", "r²SCAN single point (16 atoms, 36 k-points, spin-polarised): 20 s on 4 vCPUs (AMD EPYC).", "r²SCAN single point, 4 runs (16 atoms): from 6 s (5×5×5 k-mesh, light settings) to 12 s (5×5×5 k-mesh, spin-polarised, light settings) on 16 vCPUs (AMD EPYC), summing to 41 s.", "r²SCAN relaxation (16 atoms, 120 k-points, 4 steps): 24 s on 16 vCPUs (AMD EPYC).", "r²SCAN single point with band energies, 2 runs (16 atoms, 128 k-points): 16 s (bands at 176 k-points) and 22 s (bands at 10 k-points) on 16 vCPUs.", "Together these used 30 vCPU-minutes."]}}